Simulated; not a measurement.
{"formula": "Sc2Ni3Pd3", "space_group": "Pmmm", "property": "plasma frequency and Fermi velocity", "method": {"name": "r²SCAN", "program": "The DFT code and BoltzTraP2 26.3.1", "known_error": "In our tests on 28 metals, its plasma frequencies missed the measured ones by 13% in the median and were mostly too high, most of all in the magnets Fe and FeSn, at 1.7 and 2.6 times the measured."}, "notes": ["BoltzTraP2 interpolated the bands from 765 irreducible k-points. The sums over the Fermi surface are at 300 K, without spin–orbit coupling. The plasma frequency is Drude's, unscreened. All electrons are taken to have one mean free path λ, which isn't calculated. Correlations that make electrons heavier are left out.", "These are the figures of the magnetic order that is given, and can change much with that order."], "caution": "The crystal's structure or ground state is in some doubt; see the notes after the results.", "structure": {"cell": {"a": 3.863, "b": 3.869, "c": 7.553}, "sites": [["Sc", "2q", 0, 0, 0.2453], ["Ni", "1e", 0, 0.5, 0], ["Ni", "2t", 0.5, 0.5, 0.2415], ["Pd", "1b", 0.5, 0, 0], ["Pd", "1d", 0.5, 0, 0.5], ["Pd", "1g", 0, 0.5, 0.5]], "relaxed_in": "r²SCAN", "starting_structure": "a calculated one from the Alexandria database"}, "values": {"plasma_frequency_eV": 3.93, "rms_fermi_velocity_1e5_m_per_s": 3.19, "resistivity_times_mean_free_path_1e-16_ohm_m2": 13.1, "lowest_plasma_frequency_eV": 3.76, "highest_plasma_frequency_eV": 4.05, "resistivity_times_mean_free_path_along_best_axis_1e-16_ohm_m2": 12.7, "resistivity_times_mean_free_path_along_worst_axis_1e-16_ohm_m2": 13.4, "spin_polarisation_of_current_percent": 10}, "ground_state": {"method": "r²SCAN", "program": "dft", "energy_above_hull_meV_per_atom": 53, "magnetic_order": "ferromagnetic"}, "notes_on_the_results": {"notes": ["The plasma frequency is 4.05 eV along b, 3.98 along a and 3.76 along c, with a root mean square of 3.93.", "The resistivity times λ is 12.7 × 10⁻¹⁶ Ω m² along b, 13.1 along c and 13.4 along a, with a harmonic mean of 13.1.", "The mean plasma frequency is 2.91 eV for the majority spin and 2.64 eV for the minority spin, which add in squares. In these sums the two spins have 0.11 and 0.71 states per eV and atom, with root-mean-square velocities of 6.54 and 2.30 × 10⁵ m/s. With one relaxation time, the current's spin polarisation is 10%, in favour of the majority spin.", "The remaining notes are on the crystal's structure and ground state.", "DFT often gives a metal weak moments that the real one lacks, so this one's may not be real."]}, "run_times": {"this_property": ["r²SCAN single point with band energies, 6 runs (8 atoms, 800 k-points, spin-polarised): from 17 s (bands at 383 k-points) to 26 s (bands at 320 k-points) on 16 vCPUs (AMD EPYC), summing to 2.0 min.", "BoltzTraP2, band interpolation and Boltzmann transport, 3 runs (8 atoms, 12 bands): from 14 s (125 irreducible k-points) to 20 s (765 irreducible k-points) on 4 vCPUs (Intel Xeon), summing to 50 s.", "Together these used 36 vCPU-minutes."]}}